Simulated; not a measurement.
{"step": "H2O2* → 2 OH*", "covered_by": "hfac*, 2 in the cell, or 1.3 a nm²", "abbreviations": {"hfac": "hexafluoroacetylacetonate, C5HO2F6"}, "face": "Rh(111)", "about": "Part of a network of reactions for the thermal atomic layer deposition of Rh on itself. The slab was cut from the crystal at rev-vdW-DF2's lattice (a = 3.811 Å), and is 6.6 Å thick, with its lowest 50% of atoms held. In rev-vdW-DF2's tests of this slab with Cl, CO and an adatom, a finer k-mesh than the energies' moved an energy of adsorption by up to 0.01 eV (0.6%), a wider cell (where the site was the same) by 0.04 eV (2.1%), and more held layers by 0.06 eV (3.0%), where the percentages are of those energies' mean size. The clean slab has no moment in rev-vdW-DF2, but r²SCAN+rVV10 has a magnetic state that is 3 meV an atom lower, which isn't used.", "method": "Plane-wave PAW DFT in our DFT code. rev-vdW-DF2 made the structures and vibrations, from starts that learned potentials proposed, and r²SCAN+rVV10, optB88-vdW and RPBE are single points on those structures. optB88-vdW is close kin to rev-vdW-DF2, so their agreement shows little. RPBE has no dispersion, so it binds large fragments too weakly, to the slab and to each other. A star marks what is adsorbed. Energies are electronic, with no zero-point energy unless they say so. PET-MAD ran with D3 dispersion. The slab is Rh100, with its lowest 50 atoms held, in a cell of 1.57 nm² by 25 Å, with a dipole correction. Its k-mesh is 2×2 shifted for structures and 3×3 for energies, which are extrapolated from a Gaussian smearing of 0.2 eV. Each energy had a search for lower electronic states. rev-vdW-DF2's also tested for a magnet, and the other methods have spin only where it found one. In a bond or a structure the slab's atoms are marked (s) and the layer's (l), and z is from the slab's highest atom under the layer alone. Atoms count as bonded within 1.22 times the sum of their covalent radii plus 0.1 Å, and hollows of different stacking aren't told apart. Wavenumbers are with the slab held still, so by the reduced mass the stretch of a bond to one of its atoms is too low, by up to about half where that atom is much the lighter. The layer is held still too, so the stretch of a heavy atom's bond to one of its light atoms can be several times too low. The layer's copies are spectators, and whatever the equation names is added to them. Every structure has that same count, which stay whole on the slab but are arranged anew, and its energy is taken against the layer alone, as its own search arranged it, which needn't be the lowest way. What is added can squeeze the spectators into the rest of a small cell, which can cost more than on a wide face at this coverage. Only a metal atom that is added, bare or in a complex, may bond to spectators, and not if one of its ligands is their like. Any other bond to one counts as another species, and so as another step. Whether such a layer would form, or last at a process's temperature, isn't tested here. Each reactant and product is at its lowest found, in a cell of its own with the whole layer.", "the_layer_alone_in_rev-vdW-DF2": {"copies_by_their_bonds": {"C to 1 Rh (×3); O to 1 Rh; O to 2 Rh": 2}}, "search": "The learned potential PET-MAD began 18 scans and 40 guesses with the bonds half made, tried tops in 80 further arrangements of the spectators, and refined the lowest. DFT tried 3 of its lowest paths, and a lower one may exist. Moves between sites, of the spectators too, are taken to be faster than the step.", "known_errors": ["Against 15 barriers of small molecules on Ru, Rh, Ir and NiAl, derived from measurements (three are those of functionals that match molecular beams, one of them RPBE), the mean absolute error was 0.41 eV (46% of the mean size) in rev-vdW-DF2, 0.50 (55%) in r²SCAN+rVV10, 0.35 (39%) in optB88-vdW and 0.16 (18%) in RPBE. On average rev-vdW-DF2 put the 7 from the gas 0.56 eV (77%) too low, the 5 splittings on the surface 0.29 eV (31%) too low and the 3 recombinations 0.28 eV (22%) too high. In rev-vdW-DF2, 29 differences between them of over 0.2 eV (0.87 on average) were 58% off, and 86% had the right sign. So rev-vdW-DF2 missed our pass mark (0.2 eV and 25%, with differences under 50% off and 85% right in sign). RPBE met it. Trends between faces are barely tested. No measured case had a halogen, a precursor or a large ligand, or was on Mo or a silicide.", "That check is of clean faces. Among spectators only two values were checked, water's binding among O on Ru and CO's barrier to burning among O on Rh (with 0.44 of a layer, against the measured 0.5), and the mean absolute error was 0.18 eV (20% of the mean size) in rev-vdW-DF2, 0.33 (37%) in r²SCAN+rVV10, 0.18 (21%) in optB88-vdW and 0.27 (30%) in RPBE. These are too few for a pass.", "A lower arrangement may exist. A fragment that is no step's reactant has seldom had such a start.", "Of 161 random states and tops on covered faces, a search twice as long from another seed found one lower by over 0.1 eV for 29 (18%), by 1.12 eV at most, and only a higher one for 25. It found one for 1 of the 2 that had none.", "In 14 random cases with no spin in the narrower cells, VASP's r²SCAN+rVV10 gave the saddles' heights over their two ends within 0.008 eV of this program's on average (1.0% of their mean size), and 0.04 eV at worst."], "outcome": "The top is a saddle that was converged on DFT's forces, with a negative curvature along its mode. DFT relaxations from its two sides gave the structures before and after it. Those could stop at 0.05 eV/Å, so either may be a shelf and no true minimum. The saddle's mode hardly changes the reacting O–O distance, so it's mainly another motion, such as a turn, a slide or an approach to the slab.", "top_above_the_reactants_eV": {"covered": {"rev-vdW-DF2": 0.02, "r²SCAN+rVV10": 0.0, "optB88-vdW": 0.02, "RPBE": 0.12, "range": "0.12 eV, of values near zero (0.02 eV without RPBE)"}}, "top_above_the_free_molecule_eV": {"covered": {"rev-vdW-DF2": -1.01, "r²SCAN+rVV10": -1.2, "optB88-vdW": -1.06, "RPBE": -0.2, "range": "1.00 eV, 115% of their mean size (0.19 eV without RPBE)", "signs": "agree"}, "clean": {"rev-vdW-DF2": -0.6, "r²SCAN+rVV10": -0.75, "optB88-vdW": -0.62, "RPBE": 0.03}}, "top_above_the_products_eV": {"covered": {"rev-vdW-DF2": 2.8, "r²SCAN+rVV10": 3.05, "optB88-vdW": 2.79, "RPBE": 2.45, "range": "0.60 eV, 22% of their mean size (0.26 eV without RPBE)"}, "clean": {"rev-vdW-DF2": 2.88, "r²SCAN+rVV10": 3.24, "optB88-vdW": 2.87, "RPBE": 2.46}}, "reaction_energy_eV": {"covered": {"rev-vdW-DF2": -2.78, "r²SCAN+rVV10": -3.05, "optB88-vdW": -2.77, "RPBE": -2.33, "range": "0.72 eV, 26% of their mean size (0.28 eV without RPBE)", "signs": "agree"}}, "rise_of_the_top_from_the_clean_face_eV": {"rev-vdW-DF2": -0.41, "r²SCAN+rVV10": -0.45, "optB88-vdW": -0.44, "RPBE": -0.23, "range": "0.22 eV, 58% of their mean size (0.04 eV without RPBE)", "signs": "agree"}, "rates": {"about": "By transition-state theory, at kT/h over the highest in free energy of the top and the two sides, with no tunnelling, diffusion or count of equivalent paths. Where two fragments meet, a constant is per site, and is to be multiplied by both coverages. The adsorbate's atoms vibrate harmonically on a rigid slab, with imaginary modes and those under 50 cm⁻¹ raised to that, which understates the entropy of what is loosely bound. They leave out the layer's own vibrations and the entropy of its arrangements.", "°C": [200, 300, 400], "forward": {"rev-vdW-DF2_zero_point_change_to_the_top_eV": -0.01, "rev-vdW-DF2_prefactor_over_the_top_at_300_°C_per_s": "1.0e+12", "log10_rate_constant_per_s": {"rev-vdW-DF2": [11.9, 11.9, 11.9], "r²SCAN+rVV10": [12.1, 12.1, 12.1], "optB88-vdW": [11.9, 11.9, 11.9], "RPBE": [10.8, 11.0, 11.2], "range": [1.3, 1.1, 0.9], "range_without_RPBE": [0.2, 0.2, 0.2]}}, "backward": {"rev-vdW-DF2_zero_point_change_to_the_top_eV": -0.02, "rev-vdW-DF2_prefactor_over_the_top_at_300_°C_per_s": "1.3e+13", "log10_rate_constant_per_s": {"rev-vdW-DF2": [-16.6, -11.4, -7.7], "r²SCAN+rVV10": [-19.3, -13.6, -9.6], "optB88-vdW": [-16.5, -11.3, -7.6], "RPBE": [-12.9, -8.3, -5.1], "range": [6.4, 5.3, 4.5], "range_without_RPBE": [2.8, 2.3, 2.0]}}, "from_the_gas": {"about": "Of an ideal gas that is trapped at every collision, and then either leaves or takes this step, on 15 sites a nm². It assumes a free way to where the path begins, which may be a ready hole in the layer, so the real chance may be orders of magnitude lower.", "collisions_per_site_and_s_at_10_Pa": [14000.0, 13000.0, 12000.0], "log10_chance_per_collision_if_the_way_in_is_free": {"rev-vdW-DF2": [0.0, 0.0, 0.0], "r²SCAN+rVV10": [0.0, 0.0, 0.0], "optB88-vdW": [0.0, 0.0, 0.0], "RPBE": [-2.5, -2.8, -2.9], "range": [2.5, 2.8, 2.9], "range_without_RPBE": [0.0, 0.0, 0.0]}}}, "in_rev-vdW-DF2": {"apart": {"H2O2*": "O to 1 Rh", "OH*": "O to 2 Rh"}, "along_the_path": {"before": {"eV_against_the_top_on_the_structures_mesh": -0.03, "parting_O1–O3_Å": 1.48, "bonded": "O to 1 Rh"}, "top": {"eV_against_the_top_on_the_structures_mesh": 0.0, "parting_O1–O3_Å": 1.51, "bonded": "O to 1 Rh"}, "after": {"eV_against_the_top_on_the_structures_mesh": -2.54, "parting_O1–O3_Å": 2.58, "bonded": "O to 2 Rh; O to 1 Rh"}}, "at_the_top": {"bonds_to_the_slab_Å": {"O3–Rh(s)": [2.12]}, "own_bonds_Å": {"O1–H2": 0.98, "O1–O3": 1.51, "O3–H4": 1.02}, "bader_charge_e": 0.07, "bader_charges_e": {"O1": -0.54, "H2": 0.57, "O3": -0.58, "H4": 0.62}, "work_function_eV": {"the_layer_alone": 5.93, "with_it": 5.7}, "wavenumbers_cm-1": "48i 139 189 230 300 310 599 882 1215 1374 2877 3539", "to_the_nearest_spectators_Å": ["H4–O(l) 1.73", "O1–F(l) 3.62"], "structure_Å": "O1 0.00 0.00 2.30; H2 0.00 -0.94 2.57; O3 1.46 0.11 1.92; H4 1.66 1.09 2.12; Rh(s) 1.63 -0.03 -0.19; O(l) 2.50 2.58 1.85; F(l) -3.16 -1.75 2.59"}}, "notes": ["Some of the clean face's values are from a cell of another width.", "On the clean face, the saddle's mode hardly changes the reacting O–O distance, so it's mainly another motion, such as a turn, a slide or an approach to the slab."], "doubts": ["The barrier to getting through the layer from the gas has no estimate here, and may be what limits this step.", "Some of these results are doubtful; see the notes after them."], "notes_on_the_results": {"doubts": ["In rev-vdW-DF2 1 of 4 starts of H2O2* didn't stay as they were. The lowest of those became 2 OH*, 1.96 eV below the given state, which may be short-lived."]}, "run_times": ["a search for a fragment's layers with the learned potential PET-MAD (184 atoms): 4,902 s on 16 vCPUs (AMD EPYC).", "anneals by molecular dynamics, and relaxations with a learned potential, and not DFT (128 atoms): 99 s on one shared H100.", "relaxations with a learned potential, and not DFT (128 atoms): 2 s on one shared H100.", "rev-vdW-DF2 relaxation of a slab in our DFT code, 4 runs (128 atoms): 282 to 428 s each on 16 vCPUs (AMD EPYC).", "rev-vdW-DF2 single point on a slab in our DFT code, with a search for lower electronic states, 4 runs (128 to 132 atoms): 104 to 2,424 s each on 16 vCPUs (AMD EPYC, Intel Xeon).", "a search for a fragment's poses with the learned potential PET-MAD (104 atoms): 312 s on 16 vCPUs (Intel Xeon).", "a search for a step's saddles with the learned potential PET-MAD, 2 runs (104 to 132 atoms): 2,040 to 4,932 s each on 16 vCPUs (AMD EPYC, Intel Xeon).", "a search for a fragment's poses among spectators with the learned potential PET-MAD (132 atoms): 666 s on 16 vCPUs (Intel Xeon).", "rev-vdW-DF2 search for a saddle and its ends in our DFT code, with the learned potential PET-MAD choosing the steps (132 atoms): 1,666 s on 16 vCPUs (AMD EPYC).", "r²SCAN+rVV10 single point on a slab in our DFT code, with a search for lower electronic states, 2 runs (128 to 132 atoms): 408 to 762 s each on 16 vCPUs (AMD EPYC, Intel Xeon).", "optB88-vdW single point on a slab in our DFT code, with a search for lower electronic states, 2 runs (128 to 132 atoms): 345 to 548 s each on 16 vCPUs (Intel Xeon).", "RPBE single point on a slab in our DFT code, with a search for lower electronic states, 2 runs (128 to 132 atoms): 91 to 104 s each on 16 vCPUs (AMD EPYC).", "rev-vdW-DF2 force constants of an adsorbate by finite differences in our DFT code (132 atoms): 866 s on 16 vCPUs (AMD EPYC)."]}